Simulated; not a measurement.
{"formula": "Cs2RbCa2Cl7", "space_group": "I4/mmm", "property": "effective masses", "method": {"name": "r²SCAN+rVV10 without spin–orbit coupling or phonons, as the bare bands' conductivity masses, averaged over each edge's carriers at 300 K", "program": "The DFT code and BoltzTraP2 26.3.1", "known_error": "We have no test on bands as narrow as its holes', whose masses depend strongly on the functional, and whose real carriers often hop as small polarons, while in our tests the electrons' masses of 12 semiconductors were 8% off HSE06's."}, "notes": ["A carrier's mass is the harmonic mean over directions.", "The distance to the next band is the least at one k-point, among the states within 0.1 eV of the edge.", "Coordinates of k are in the reciprocal axes of the conventional cell.", "The remaining notes are on the crystal's structure and ground state.", "The gap of a halide in r²SCAN+rVV10 is typically 25 to 35% too narrow, by our tests."], "values": {"electron_mass_mₑ": 0.46, "electron_masses_by_direction_mₑ": {"in the ab plane": 0.43, "along c": 0.53}, "electron_density_of_states_mass_mₑ": 0.45, "effective_density_of_conduction_states_at_300_K_per_cm3": 7.6e+18, "conduction_bottom_at": "Γ", "distance_to_the_next_conduction_band_eV": 0.25, "hole_mass_mₑ": 6.2, "hole_masses_by_direction_mₑ": {"in the ab plane": 4.5, "along c": 22}, "hole_density_of_states_mass_mₑ": 11, "effective_density_of_valence_states_at_300_K_per_cm3": 9.2e+20, "valence_top_at": "zone-boundary point k = (0.5, 0.5, 0)", "distance_to_the_next_valence_band_eV": 0.0}, "structure": {"cell": {"a": 5.331, "c": 27.637}, "sites": [["Cs", "4e", 0, 0, 0.1821], ["Rb", "2a", 0, 0, 0], ["Ca", "4e", 0, 0, 0.4027], ["Cl", "2b", 0, 0, 0.5], ["Cl", "4e", 0, 0, 0.3054], ["Cl", "8g", 0, 0.5, 0.0928]], "relaxed_in": "r²SCAN+rVV10", "starting_structure": "a calculated one from the Alexandria database"}, "ground_state": {"method": "r²SCAN+rVV10", "program": "dft", "energy_above_hull_meV_per_atom": 19, "magnetic_order": "none"}, "run_times": {"this_property": ["r²SCAN+rVV10 single point with band energies, 2 runs (12 atoms, 25 k-points): 12 s (bands at 21 k-points) and 17 s (bands at 19 k-points) on 4 vCPUs (Intel Xeon).", "r²SCAN+rVV10 single point with band energies, 4 runs (12 atoms, 25 k-points): from 11 s (bands at 130 k-points) to 39 s (bands at 320 k-points) on 16 vCPUs, summing to 1.8 min.", "BoltzTraP2, band interpolation and Boltzmann transport (12 atoms, 11 bands, 255 irreducible k-points): 7 s on 4 vCPUs (Intel Xeon).", "Together these used 31 vCPU-minutes."]}}